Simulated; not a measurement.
{"formula": "CuOsF6", "space_group": "P-31c", "property": "relaxed structure and formation energy", "method": {"name": "r²SCAN+U (U = 3 eV on Cu)", "program": "dft", "known_error": "On oxides, oxysalts and halides of mono- and divalent Cu in our tests, each left out of the fit of its elements' energies, it missed measured formation enthalpies by 0.02 eV per atom on average. Its competing phases and elements may have used any of our builds. Put on one zero, their energies agreed within 0.13 meV per atom in nine of ten, but about one magnetic run in fifty ended in another state."}, "notes": ["A learned potential took the relaxation's first steps, and DFT finished it. No distortion of lower symmetry was looked for, except any that an order of spins or orbitals brings, so the crystal may be unstable against one.", "The values with spin–orbit coupling rest on a further run, with no atom moved and the spins started along c. All the others leave it out.", "The hull is built from a list of measured and predicted phases of these elements, in the same method. Most of those were relaxed by a learned potential and then loosely by DFT, which in a few left the potential's cell as it was.", "The energies of the metals with a U, and of O₂, F₂ and Cl₂, each have a shift that is fitted to measured formation enthalpies.", "The formation energy is relative to Cu's fitted energy, hcp Os and F₂'s fitted energy.", "Its two gaps alone don't show whether spin–orbit coupling has inverted the bands.", "With spin–orbit coupling a gap in r²SCAN+U is usually too narrow, unless the bands are inverted, so it needn't be nearer the real one than the gap without.", "The magnetic orders were compared without spin–orbit coupling, which is strong on Os, and can change which is lowest.", "r²SCAN+U can choose the wrong magnetic order, or give one to a crystal that really has none."], "caution": "Some of these results are doubtful; see the notes after them.", "structure": {"cell": {"a": 4.999, "c": 9.574}, "sites": [["Cu", "2c", "1/3", "2/3", 0.25], ["Os", "2b", 0, 0, 0], ["F", "12i", 0.0054, 0.3117, 0.1164]], "relaxed_in": "r²SCAN+U (U = 3 eV on Cu)", "before_relaxation": {"source": "a calculated one from the Alexandria database", "space_group": "P-31c", "cell": {"a": 5.071, "c": 9.598}, "sites": [["Cu", "2c", "1/3", "2/3", 0.25], ["Os", "2b", 0, 0, 0], ["F", "12i", 0.0127, 0.317, 0.1185]]}}, "values": {"formation_energy_eV_per_atom": -1.878, "energy_above_hull_meV_per_atom": 29, "band_gap_eV": 0.45, "gap_is_direct": false, "least_direct_gap_eV": 0.46, "density_g_per_cm3": 5.89, "volume_Å3_per_atom": 12.95, "magnetic_order": "ferromagnetic", "kind_of_order_is_decided_in_this_method": true, "net_moment_μB_per_formula_unit": 3.0, "formation_energy_with_spin_orbit_eV_per_atom": -1.882, "band_gap_with_spin_orbit_eV": 0.24, "dimensions_of_bonding": 3, "is_polar": false, "nearest_neighbours_Å": {"Os–F": 1.91, "Cu–F": 2.14}, "neighbours": {"Cu": "6 F at 2.14 Å [CuF₆ octahedron, angles 88 to 97°]", "Os": "6 F at 1.91 Å [OsF₆ octahedron]", "F": "1 Os at 1.91 Å and 1 Cu at 2.14 Å (Os–F–Cu 136°)"}, "shortest_distances_of_other_pairs_Å": {"Cu–Os": 3.75}, "lowest_mixture_of_other_formulas": [{"formula": "CuOs2F12", "space_group": "P-1", "share_of_atoms": 0.75, "formation_energy_eV_per_atom": -1.979, "structure_is_by_analogy": true}, {"formula": "CuF2", "space_group": "P2_1/c", "share_of_atoms": 0.225, "formation_energy_eV_per_atom": -1.878, "structure_is_from": "the Materials Project"}, {"formula": "Os", "share_of_atoms": 0.025}], "energy_above_that_mixture_meV_per_atom": 29}, "notes_on_the_results": {"notes": ["Through its 6 F, Cu shares corners with 6 Os. Through its 6 F, Os shares corners with 6 Cu.", "Another structure of this formula, one from Alexandria in space group P-1, lies 5 meV per atom below the crystal. That structure has a formation energy of −1.883 eV per atom and 12.7 Å³ per atom, and is listed with 8 atoms in its primitive cell. On its own mesh of k-points, that structure's gap is zero in r²SCAN+U (a full calculation may find another magnetic order, and a gap that differs by about 1 eV).", "Occupations of the d shells' natural orbitals, out of 1 for each spin, with U = 3 eV on Cu: Cu, majority 1.00 × 3, 0.99 × 2 and minority 0.99 × 3, 0.90 × 2.", "The electrons with a U may settle in several states, and this is the lowest that a search found in this cell.", "The band gap is indirect, from a point near k = (0.66, −0.32, 0.32) to M. Both edges of the gap belong to the minority spin. The least direct gap within one spin lies at M. Here k is in the reciprocal axes of the conventional cell.", "The crystal has moments on Os, which has no U, and in our tests on such compounds the gap in r²SCAN+U was typically a third of HSE06's."]}, "run_times": {"relaxation_and_ground_state": ["The learned potential PET-MAD, first guess at the structure, which DFT may not use (16 atoms): 20 s on 4 vCPUs (AMD EPYC).", "r²SCAN+U single point, 12 runs (16 atoms): from 14 s (60 k-points, light settings) to 86 s (75 k-points, spin-polarised) on 4 vCPUs (Intel Xeon), summing to 6.4 min.", "r²SCAN+U single point, 10 runs (spin-polarised): from 9 s (32 atoms, 32 k-points, light settings) to 86 s (32 atoms, 128 k-points) on 16 vCPUs, summing to 4.9 min.", "r²SCAN+U search for the lowest filling of the orbitals, 2 runs (16 atoms, 18 k-points, spin-polarised, light settings): 23 to 27 s each on 4 vCPUs (Intel Xeon).", "r²SCAN+U relaxation, 7 runs (spin-polarised): from 19 s (16 atoms, 108 k-points, 4 steps) to 2.2 min (32 atoms, 128 k-points, 2 steps) on 16 vCPUs, summing to 8.0 min.", "r²SCAN+U single point with band energies, 4 runs (16 atoms, spin-polarised): from 18 s (256 k-points, bands at 204 k-points) to 25 s (256 k-points, bands at 17 k-points) on 16 vCPUs, summing to 90 s.", "r²SCAN+U+SOC single point with band energies, 2 runs (16 atoms, 60 k-points): 23 s (bands at 13 k-points) and 33 s (with a search for the band edges over many further k-points) on 16 vCPUs (Intel Xeon).", "Together these used 4.6 vCPU-hours."]}}